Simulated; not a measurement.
{"material": "amorphous Zn₇₈Hf₂₂ oxide", "family": "amorphous oxide semiconductors", "design": {"base": "Zn", "second": "Hf", "second_percent": 22, "third": null, "third_percent": 0, "fourth": null, "fourth_percent": 0}, "nominal_atomic_percent": {"Hf": 9.91, "O": 54.95, "Zn": 35.14}, "method": "One cell of this glass, which learned potentials quenched from the melt and DFT then relaxed. One cell's values scatter about the glass's. Springs kept the hot anions from pairing. So fast a quench leaves more disorder than a real glass has, and the composition may really crystallise or unmix. VASP then calculated the cells in r²SCAN+rVV10 at one k-point, without spin. A cell counts as relaxed if no force is over 0.15 eV/Å. A learned potential proposes how the ions follow a strain or a field, and directions in which it slides are pinned. That can leave one cell's modulus a fifth too high. The moduli are Voigt's averages, an upper bound. Neighbours are counted within 1.32 times the cation's usual distance to its three nearest anions, and their means are over the cations. The mean bond length averages each kind of bond's median. The formation energy is from the elements' crystals and molecules, whose runs had their own cutoff and k-meshes, with no correction. The electrons' responses are plain r²SCAN's. The spectrum is of independent electrons on a finer mesh, with the empty bands raised by HSE06's shift. Tauc's line is fitted where α is 30,000 to 200,000 per cm, and no gap is given where it ends well below the cells' lowest transitions. The index is at 633 nm, from ε∞ in a finite field, with that spectrum's dispersion.", "check_against_measurements": {"summary": "Against measurements on dense films and bulk glasses of oxides and oxynitrides, this method's mean error, and its root-mean-square error in a change, were: density 1% low and 5% (45 cases); Young's modulus 18% low and 21% (29 cases); index 1% high and 3% (34 cases); dielectric constant κ 3% low and 37% (76 cases); Tauc gap 13% low and 23% (31 cases, and 1 with no value). Over amorphous materials of all sorts, they were 1% high and 2% for 50 bond lengths, and 1% high and 13% for 53 coordination numbers. No formation energy or thermal conductivity was compared.", "properties": {"density": {"bar": "met", "least_change_taken_as_resolved": "12%"}, "Young's modulus": {"bar": "missed, with an error in a change of 21% (23% among films), against a bar of 11% and 64% for predicting no change", "least_change_taken_as_resolved": "26%"}, "refractive index": {"bar": "missed, with an error in a change of 4.1% among films, against a bar of 3.5% and 19% for predicting no change", "least_change_taken_as_resolved": "7%"}, "dielectric constant κ": {"bar": "missed, with an error in a change of 37% (45% among films), against a bar of 15% and 90% for predicting no change", "least_change_taken_as_resolved": "57%"}, "mean bond length": {"bar": "missed, with an error in a change of 2.7% among films, against a bar of 2% and 22% for predicting no change", "least_change_taken_as_resolved": "4%"}, "mean coordination number": {"bar": "missed, with an error in a change of 13% (15% among films), against a bar of 10% and 69% for predicting no change", "least_change_taken_as_resolved": "17%"}}}, "atoms_in_the_cell": {"Hf": 10, "O": 55, "Zn": 35}, "density_g_per_cm3": 6.78, "youngs_modulus_gpa": 100.686, "mean_coordination": 4.6, "mean_bond_length_angstrom": 2.015, "formation_energy_ev_per_atom": -2.186, "bulk_modulus_gpa": 105.994, "shear_modulus_gpa": 37.523, "failures": [], "structure_from_the_learned_potential": {"cubic_cell_side_angstrom": 10.686, "positions_angstrom": {"Hf": [[6.345, 6.367, 4.17], [0.95, 7.496, 5.686], [5.172, 2.787, 8.323], [8.424, 6.038, 1.656], [0.67, 8.793, 2.813], [3.606, 5.659, 6.311], [5.618, 4.646, 0.364], [0.669, 1.451, 1.432], [6.282, 10.64, 10.037], [1.127, 4.804, 3.298]], "O": [[6.351, 5.742, 2.184], [10.001, 7.653, 1.665], [8.196, 9.891, 10.268], [10.291, 4.059, 4.548], [7.318, 5.048, 5.806], [7.109, 1.444, 8.876], [7.717, 7.037, 8.222], [9.661, 2.249, 0.603], [3.131, 8.847, 9.421], [1.917, 10.02, 3.937], [4.829, 5.16, 4.734], [1.998, 6.457, 7.46], [2.998, 5.386, 2.433], [7.528, 7.732, 0.905], [2.71, 0.593, 1.37], [9.231, 5.899, 10.249], [4.961, 6.498, 7.504], [4.025, 3.567, 10.11], [1.519, 2.084, 10.18], [5.037, 7.757, 3.281], [10.424, 8.021, 9.103], [4.995, 10.605, 3.873], [3.569, 2.26, 4.303], [10.68, 10.223, 1.525], [6.265, 4.278, 9.028], [7.624, 4.189, 0.714], [8.404, 9.677, 6.725], [10.168, 6.43, 6.484], [4.519, 0.993, 9.236], [3.112, 7.493, 5.346], [1.598, 3.212, 2.043], [6.662, 0.987, 1.024], [5.774, 9.179, 8.62], [9.934, 0.719, 8.429], [5.168, 9.529, 0.786], [3.862, 10.381, 6.291], [7.972, 9.954, 3.155], [3.684, 3.774, 7.286], [1.08, 6.837, 3.703], [7.665, 2.694, 3.516], [10.409, 1.625, 3.304], [1.275, 1.678, 6.482], [10.312, 8.691, 4.586], [10.121, 4.903, 2.035], [1.097, 9.14, 6.905], [2.123, 4.709, 5.111], [2.334, 8.143, 1.68], [10.465, 3.891, 8.592], [5.034, 3.342, 1.763], [4.753, 6.509, 0.041], [6.541, 8.072, 5.352], [8.336, 6.468, 3.682], [8.71, 1.752, 5.715], [1.619, 5.692, 10.324], [5.912, 2.262, 6.509]], "Zn": [[9.38, 3.937, 10.301], [3.986, 10.077, 8.128], [3.236, 0.613, 3.245], [6.159, 10.396, 2.42], [9.513, 6.263, 8.271], [2.948, 6.497, 0.786], [8.802, 9.339, 1.448], [4.66, 8.953, 4.972], [4.902, 1.167, 5.357], [6.923, 8.498, 7.205], [1.617, 8.11, 8.572], [6.674, 5.537, 7.593], [3.214, 9.522, 0.624], [0.157, 6.925, 0.1], [4.111, 3.904, 3.336], [8.25, 7.964, 9.8], [2.067, 3.881, 0.211], [7.294, 3.131, 5.413], [9.144, 5.467, 5.194], [8.184, 0.89, 7.319], [0.615, 2.074, 8.406], [10.039, 9.561, 7.812], [10.53, 2.285, 5.323], [5.655, 7.719, 1.42], [9.378, 3.3, 2.828], [6.837, 2.65, 1.839], [2.603, 2.928, 5.844], [1.187, 5.084, 8.434], [8.621, 0.916, 3.892], [1.915, 10.572, 5.815], [4.691, 7.551, 9.071], [3.484, 1.764, 0.046], [8.389, 8.898, 4.835], [8.919, 1.03, 10.033], [3.215, 7.103, 3.384]]}}, "structure_relaxed_by_dft": {"cubic_cell_side_angstrom": 10.665, "positions_angstrom": {"Hf": [[6.33, 6.34, 4.166], [0.961, 7.484, 5.678], [5.158, 2.784, 8.326], [8.407, 6.023, 1.657], [0.66, 8.77, 2.802], [3.602, 5.645, 6.302], [5.602, 4.645, 0.364], [0.675, 1.441, 1.436], [6.259, 10.615, 10.014], [1.124, 4.8, 3.291]], "O": [[6.33, 5.693, 2.185], [9.964, 7.635, 1.664], [8.174, 9.86, 10.218], [10.274, 4.048, 4.527], [7.301, 5.05, 5.782], [7.08, 1.461, 8.869], [7.717, 7.018, 8.189], [9.652, 2.251, 0.617], [3.131, 8.835, 9.402], [1.915, 9.977, 3.928], [4.816, 5.131, 4.725], [2.001, 6.45, 7.444], [2.997, 5.365, 2.414], [7.496, 7.709, 0.909], [2.7, 0.602, 1.384], [9.208, 5.899, 10.233], [4.957, 6.489, 7.484], [4.004, 3.597, 10.079], [1.522, 2.086, 10.169], [5.025, 7.734, 3.268], [10.41, 8.013, 9.09], [5.003, 10.587, 3.875], [3.564, 2.255, 4.299], [10.662, 10.195, 1.495], [6.253, 4.278, 9.027], [7.614, 4.179, 0.703], [8.38, 9.662, 6.702], [10.164, 6.413, 6.475], [4.501, 1.002, 9.245], [3.115, 7.479, 5.336], [1.6, 3.197, 2.066], [6.722, 0.962, 1.019], [5.762, 9.164, 8.601], [9.901, 0.723, 8.422], [5.145, 9.536, 0.786], [3.857, 10.369, 6.278], [7.965, 9.917, 3.15], [3.665, 3.772, 7.285], [1.087, 6.829, 3.682], [7.65, 2.687, 3.503], [10.394, 1.6, 3.308], [1.276, 1.675, 6.481], [10.29, 8.663, 4.575], [10.107, 4.895, 2.022], [1.084, 9.128, 6.887], [2.106, 4.72, 5.11], [2.319, 8.121, 1.662], [10.437, 3.89, 8.569], [5.006, 3.275, 1.72], [4.75, 6.505, 0.043], [6.517, 8.045, 5.335], [8.319, 6.463, 3.674], [8.693, 1.755, 5.706], [1.605, 5.678, 10.296], [5.904, 2.278, 6.509]], "Zn": [[9.36, 3.932, 10.276], [3.97, 10.077, 8.115], [3.238, 0.603, 3.255], [6.156, 10.374, 2.416], [9.512, 6.245, 8.258], [2.942, 6.481, 0.768], [8.774, 9.331, 1.423], [4.643, 8.933, 4.962], [4.912, 1.173, 5.352], [6.905, 8.478, 7.182], [1.619, 8.111, 8.552], [6.668, 5.519, 7.578], [3.19, 9.518, 0.622], [0.158, 6.924, 0.101], [4.105, 3.876, 3.303], [8.215, 7.933, 9.781], [2.046, 3.878, 0.226], [7.284, 3.136, 5.395], [9.137, 5.462, 5.181], [8.152, 0.895, 7.308], [0.619, 2.059, 8.4], [10.004, 9.547, 7.806], [10.52, 2.275, 5.306], [5.632, 7.724, 1.418], [9.365, 3.276, 2.809], [6.838, 2.644, 1.817], [2.593, 2.931, 5.832], [1.204, 5.056, 8.405], [8.591, 0.898, 3.898], [1.906, 10.554, 5.805], [4.689, 7.54, 9.054], [3.508, 1.804, 0.107], [8.368, 8.854, 4.82], [8.885, 1.041, 10.027], [3.205, 7.089, 3.368]]}}, "run_times": ["melt and quench on the learned potential PET-MAD-S 1.6 (with VASP's single points, to correct its pressure), 6 runs (100 to 102 atoms): 3,429 to 5,928 s each on 16 vCPUs (AMD EPYC).", "r²SCAN+rVV10 relaxation in VASP, 6 runs (100 to 102 atoms): 938 to 2,629 s each on 16 vCPUs (AMD EPYC, Intel Xeon).", "r²SCAN response to a field in VASP, 4 runs (100 to 102 atoms): 1,458 to 2,213 s each on 16 vCPUs (AMD EPYC, Intel Xeon).", "r²SCAN+rVV10 force constants in VASP, 4 runs (100 to 102 atoms): 1,520 to 3,382 s each on 16 vCPUs (AMD EPYC, Intel Xeon).", "r²SCAN+rVV10 elastic constants in VASP, 6 runs (100 to 102 atoms): 2,073 to 3,452 s each on 16 vCPUs (AMD EPYC, Intel Xeon).", "HSE06 levels in VASP, 4 runs (100 to 102 atoms): 333 to 606 s each on 16 vCPUs (AMD EPYC, Intel Xeon).", "r²SCAN optical spectrum in VASP, 4 runs (100 to 102 atoms): 1,070 to 2,491 s each on 16 vCPUs (AMD EPYC, Intel Xeon)."]}